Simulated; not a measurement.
{"formula": "IrPd8", "space_group": "I4/mmm", "property": "relaxed structure and formation energy", "method": {"name": "r²SCAN", "program": "dft", "known_error": "On alloys and other crystals with few anions or none in our tests, it missed measured formation enthalpies by 0.05 eV per atom and volumes by 1.5% on average. Its competing phases and elements may have used any of our builds. Put on one zero, their energies agreed within 0.13 meV per atom in nine of ten, but about one magnetic run in fifty ended in another state."}, "notes": ["A learned potential took the relaxation's first steps, and DFT finished it. No distortion of lower symmetry was looked for, except any that an order of spins or orbitals brings, so the crystal may be unstable against one.", "The values with spin–orbit coupling rest on a further run, with no atom moved and the spins started along c. All the others leave it out.", "The hull is built from a list of measured and predicted phases of these elements, in the same method. Most of those were relaxed by a learned potential and then loosely by DFT, which in a few left the potential's cell as it was.", "In our tests the cohesive energies of 22 transition metals missed by 0.4 eV per atom on average, and a compound carries its elements' errors in proportion.", "The states at the Fermi level are averaged over about 0.1 eV.", "A label such as Pd1 counts that element's sites, in the structure's order.", "The formation energy is relative to fcc Ir and fcc Pd (ferromagnetic in r²SCAN, unlike the real metal; the moments lower that metal by about 10 meV per Pd atom).", "Our list of phases has no other structure of this formula, so none was compared.", "The magnetic orders were compared without spin–orbit coupling, which is strong on Ir, and can change which is lowest.", "r²SCAN can give a metal moments that are too large, or that the real one lacks, and can choose the wrong order."], "caution": "Some of these results are doubtful; see the notes after them.", "structure": {"cell": {"a": 8.304, "c": 3.893}, "sites": [["Ir", "2a", 0, 0, 0], ["Pd", "8h", 0.3361, 0.3361, 0], ["Pd", "8i", 0.3315, 0, 0]], "relaxed_in": "r²SCAN", "before_relaxation": {"source": "a guess, made by putting other elements into a known structure and scaling its cell", "space_group": "I4/mmm", "cell": {"a": 8.388, "c": 3.944}, "sites": [["Ir", "2a", 0, 0, 0], ["Pd", "8h", 0.3374, 0.3374, 0], ["Pd", "8i", 0.329, 0, 0]]}}, "values": {"formation_energy_eV_per_atom": 0.063, "energy_above_hull_meV_per_atom": 63, "cohesive_energy_eV_per_atom": 4.37, "band_gap_eV": 0.0, "states_at_fermi_level_per_eV_per_atom": 1.24, "unenhanced_sommerfeld_coefficient_mJ_per_K2_per_mol_of_atoms": 2.92, "density_g_per_cm3": 12.91, "volume_Å3_per_atom": 14.91, "magnetic_order": "ferromagnetic", "kind_of_order_is_decided_in_this_method": true, "net_moment_μB_per_formula_unit": 4.42, "formation_energy_with_spin_orbit_eV_per_atom": 0.054, "band_gap_with_spin_orbit_eV": 0.0, "states_at_fermi_level_with_spin_orbit_per_eV_per_atom": 1.4, "dimensions_of_bonding": 3, "is_polar": false, "nearest_neighbours_Å": {"Pd–Pd": 2.72, "Ir–Pd": 2.74}, "neighbours": {"Ir": "12 Pd (8 at 2.74 and 4 at 2.75 Å) [cuboctahedron]", "Pd1": "10 Pd at 2.72 to 2.81 Å and 2 Ir at 2.74 Å [cuboctahedron]", "Pd2": "11 Pd at 2.75 to 2.80 Å and 1 Ir at 2.75 Å [cuboctahedron]"}, "shortest_distances_of_other_pairs_Å": {"Ir–Ir": 3.89}, "lowest_mixture_of_other_formulas": [{"formula": "Pd", "share_of_atoms": 0.889}, {"formula": "Ir", "share_of_atoms": 0.111}], "energy_above_that_mixture_meV_per_atom": 63}, "notes_on_the_results": {"notes": ["Spin–orbit coupling's change in the states at the Fermi level is so large that it may come from a sharp peak in the density of states, and is then unreliable."]}, "run_times": {"relaxation_and_ground_state": ["The learned potential PET-MAD, first guess at the structure, which DFT may not use (9 atoms): 11 s on 4 vCPUs (Intel Xeon).", "r²SCAN single point, 6 runs (9 atoms): from 8 s (320 k-points, light settings) to 40 s (320 k-points, spin-polarised, light settings) on 4 vCPUs (Intel Xeon), summing to 2.1 min.", "r²SCAN single point, 4 runs (spin-polarised): from 6 s (18 atoms, 160 k-points, light settings) to 41 s (36 atoms, 80 k-points, light settings) on 16 vCPUs, summing to 79 s.", "r²SCAN relaxation, 2 runs (spin-polarised, 5 steps): 23 s (9 atoms, 320 k-points) and 67 s (18 atoms, 180 k-points) on 16 vCPUs (Intel Xeon).", "r²SCAN single point (18 atoms, 180 k-points, spin-polarised, light settings): 2.0 min on 16 vCPUs (Intel Xeon).", "r²SCAN single point with band energies (9 atoms, 648 k-points, bands at 159 k-points, spin-polarised): 19 s on 16 vCPUs (AMD EPYC).", "r²SCAN single point with density of states (9 atoms, 192 k-points, 1,536-point k-mesh for the density of states, spin-polarised): 9 s on 16 vCPUs (AMD EPYC).", "r²SCAN+SOC single point with density of states (9 atoms, 192 k-points, 1,536-point k-mesh for the density of states): 38 s on 16 vCPUs (Intel Xeon).", "Together these used 1.7 vCPU-hours."]}}